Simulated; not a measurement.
{"series": "Fluorite oxides with 1 Mg on cation sites and 1 anion vacancy, in a cell of 32 formula units, as a (001) film at -2% strain", "what_changes": "the host", "about": "These values are gathered from the members' own records, and the series may have further members that aren't given here. A pair of members is compared in the methods that have both. The methods disagree on it if two put it in opposite orders, each by more than any stated margin, and it's otherwise too close to tell if one is within that margin. Signs are counted likewise. A percentage is null where the mean size is within the margin. Agreement between methods doesn't show that they're right.", "quantities": [{"quantity": "the monoclinic (P2₁/c) phase's energy over that of the polar phase in the film's named orientation, in meV per formula unit", "methods_and_checks": ["DFT, from structures that the learned potential PET-MAD proposed. Each semilocal functional has its own relaxations, and any other method is a single point on those of r²SCAN+rVV10. A film is a bulk cell, strained from its own composition's stress-free polar phase. This phase takes its lowest orientation on that plane in r²SCAN+rVV10, while the polar one that it's set against isn't turned. The other methods mostly keep that orientation, which needn't be their lowest. The nearest checks against measurements follow, for r²SCAN+rVV10. The tetragonal phase's energy over the monoclinic's at 0 K, against the heats of that change in hot HfO2 and ZrO2: 28% too high on 2 values (mark 30%); the change is 98% off. This missed our marks. Whether the dopants with which one lab found a high remanent polarisation (Y, La, Sr, Ba, Nd, Sm and Er) favour polar over monoclinic HfO2, at 6.25%, more than those with a low one (Al, Ga, In, Mg, Co and Ni): 42 of 42 pairs go the right way. This met our marks. The order within either group wasn't tested. Which way HfO2's phases move with more Y, Sr, Ba, Mg or Ce, against experiment: 5 of 6 go the right way. This met our marks. The wrong one is Mg's."], "members": [{"member": "Hf0.5Zr0.5O2", "r²SCAN+rVV10": -26.9, "r²SCAN": -41.9, "PBEsol": -41.8, "LDA": -29.1, "HSE06": -49.1}, {"member": "HfO2", "r²SCAN+rVV10": -34.1, "r²SCAN": -49.5, "PBEsol": -48.0, "LDA": -37.0, "HSE06": -53.6}, {"member": "ZrO2", "r²SCAN+rVV10": -22.7, "r²SCAN": -37.8, "PBEsol": -38.3, "LDA": -24.3, "HSE06": -47.0}], "agreement": {"margin": 2.0, "all methods": {"on_each_member's_sign": {"agree": 3, "disagree": 0}, "on_each_pair's_order": {"agree": 3, "disagree": 0}}, "r²SCAN against r²SCAN+rVV10": {"on_each_member's_sign": {"agree": 3, "disagree": 0}, "on_each_pair's_order": {"agree": 3, "disagree": 0}, "mean_difference": -15.2, "mean_absolute_difference_as_percent_of_the_mean_size": 54.4, "mean_absolute_difference_in_changes_between_members_as_percent_of_their_mean_size": 3.5}, "PBEsol against r²SCAN+rVV10": {"on_each_member's_sign": {"agree": 3, "disagree": 0}, "on_each_pair's_order": {"agree": 3, "disagree": 0}, "mean_difference": -14.8, "mean_absolute_difference_as_percent_of_the_mean_size": 53.0, "mean_absolute_difference_in_changes_between_members_as_percent_of_their_mean_size": 14.9}, "LDA against r²SCAN+rVV10": {"on_each_member's_sign": {"agree": 3, "disagree": 0}, "on_each_pair's_order": {"agree": 3, "disagree": 0}, "mean_difference": -2.23, "mean_absolute_difference_as_percent_of_the_mean_size": 8.0, "mean_absolute_difference_in_changes_between_members_as_percent_of_their_mean_size": 11.4}, "HSE06 against r²SCAN+rVV10": {"on_each_member's_sign": {"agree": 3, "disagree": 0}, "on_each_pair's_order": {"agree": 3, "disagree": 0}, "mean_difference": -22.0, "mean_absolute_difference_as_percent_of_the_mean_size": 78.9, "mean_absolute_difference_in_changes_between_members_as_percent_of_their_mean_size": 42.1}}}, {"quantity": "the tetragonal (P4₂/nmc) phase's energy over that of the polar phase in the film's named orientation, in meV per formula unit", "methods_and_checks": ["DFT, from structures that the learned potential PET-MAD proposed. Each semilocal functional has its own relaxations, and any other method is a single point on those of r²SCAN+rVV10. A film is a bulk cell, strained from its own composition's stress-free polar phase. This phase takes its lowest orientation on that plane in r²SCAN+rVV10, while the polar one that it's set against isn't turned. The other methods mostly keep that orientation, which needn't be their lowest. The nearest checks against measurements follow, for r²SCAN+rVV10. The tetragonal phase's energy over the monoclinic's at 0 K, against the heats of that change in hot HfO2 and ZrO2: 28% too high on 2 values (mark 30%); the change is 98% off. This missed our marks. Whether the dopants with which one lab found a high remanent polarisation (Y, La, Sr, Ba, Nd, Sm and Er) favour polar over monoclinic HfO2, at 6.25%, more than those with a low one (Al, Ga, In, Mg, Co and Ni): 42 of 42 pairs go the right way. This met our marks. The order within either group wasn't tested. Which way HfO2's phases move with more Y, Sr, Ba, Mg or Ce, against experiment: 5 of 6 go the right way. This met our marks. The wrong one is Mg's."], "members": [{"member": "Hf0.5Zr0.5O2", "note": "Its own record lists a doubt. Of the Hf and Zr that could have eight bonds in the tetragonal cell, fewer keep them in r²SCAN (55%) than in r²SCAN+rVV10 (100%). So that cell has distorted there, and part of the difference between the functionals is one of structure.", "r²SCAN+rVV10": 29.7, "PBEsol": 27.1, "LDA": 12.7, "HSE06": 27.8}, {"member": "HfO2", "note": "Its own record lists a doubt. Of the Hf and Zr that could have eight bonds in the tetragonal cell, fewer keep them in r²SCAN (37%) than in r²SCAN+rVV10 (81%). So that cell has distorted there, and part of the difference between the functionals is one of structure.", "r²SCAN+rVV10": 53.3, "PBEsol": 48.1, "LDA": 41.7, "HSE06": 42.0}, {"member": "ZrO2", "r²SCAN+rVV10": 6.4, "r²SCAN": 13.1, "PBEsol": 4.7, "LDA": -16.3, "HSE06": 12.1}]}, {"quantity": "the best-oriented polar phase's energy over that of the polar phase in the film's named orientation, in meV per formula unit", "methods_and_checks": ["DFT, from structures that the learned potential PET-MAD proposed. Each semilocal functional has its own relaxations, and any other method is a single point on those of r²SCAN+rVV10. A film is a bulk cell, strained from its own composition's stress-free polar phase. This phase takes its lowest orientation on that plane in r²SCAN+rVV10, while the polar one that it's set against isn't turned. The other methods mostly keep that orientation, which needn't be their lowest. The nearest checks against measurements follow, for r²SCAN+rVV10. The tetragonal phase's energy over the monoclinic's at 0 K, against the heats of that change in hot HfO2 and ZrO2: 28% too high on 2 values (mark 30%); the change is 98% off. This missed our marks. Whether the dopants with which one lab found a high remanent polarisation (Y, La, Sr, Ba, Nd, Sm and Er) favour polar over monoclinic HfO2, at 6.25%, more than those with a low one (Al, Ga, In, Mg, Co and Ni): 42 of 42 pairs go the right way. This met our marks. The order within either group wasn't tested. Which way HfO2's phases move with more Y, Sr, Ba, Mg or Ce, against experiment: 5 of 6 go the right way. This met our marks. The wrong one is Mg's."], "members": [{"member": "Hf0.5Zr0.5O2", "r²SCAN+rVV10": -25.1, "r²SCAN": -23.7, "PBEsol": -23.9, "LDA": -25.5}, {"member": "HfO2", "r²SCAN+rVV10": -25.6, "r²SCAN": -24.4, "PBEsol": -24.4, "LDA": -25.7, "HSE06": -35.0}, {"member": "ZrO2", "r²SCAN+rVV10": -24.5, "r²SCAN": -23.2, "PBEsol": -23.4, "LDA": -25.3, "HSE06": -21.8}]}, {"quantity": "the polar phase's gap, in eV", "methods_and_checks": ["DFT, from structures that the learned potential PET-MAD proposed. Each semilocal functional has its own relaxations, and any other method is a single point on those of r²SCAN+rVV10. A film is a bulk cell, strained from its own composition's stress-free polar phase. The gap counts a defect's level. The nearest checks against measurements follow. The HSE06 gap, against a film of Hf0.5Zr0.5O2: 6% too high on 1 value (mark 10%). This met our marks."], "members": [{"member": "Hf0.5Zr0.5O2", "r²SCAN+rVV10": 4.16, "r²SCAN": 4.22, "PBEsol": 3.71, "LDA": 3.69, "HSE06": 5.31}, {"member": "HfO2", "r²SCAN+rVV10": 4.21, "r²SCAN": 4.3, "PBEsol": 3.77, "LDA": 3.73, "HSE06": 5.39}, {"member": "ZrO2", "r²SCAN+rVV10": 4.03, "r²SCAN": 4.09, "PBEsol": 3.6, "LDA": 3.59, "HSE06": 5.18}], "agreement": {"margin": 0.03, "all methods": {"on_each_member's_sign": {"agree": 3, "disagree": 0}, "on_each_pair's_order": {"agree": 3, "disagree": 0}}, "r²SCAN against r²SCAN+rVV10": {"on_each_member's_sign": {"agree": 3, "disagree": 0}, "on_each_pair's_order": {"agree": 3, "disagree": 0}, "mean_difference": 0.07, "mean_absolute_difference_as_percent_of_the_mean_size": 1.7, "mean_absolute_difference_in_changes_between_members_as_percent_of_their_mean_size": 16.7}, "PBEsol against r²SCAN+rVV10": {"on_each_member's_sign": {"agree": 3, "disagree": 0}, "on_each_pair's_order": {"agree": 3, "disagree": 0}, "mean_difference": -0.44, "mean_absolute_difference_as_percent_of_the_mean_size": 10.6, "mean_absolute_difference_in_changes_between_members_as_percent_of_their_mean_size": 11.1}, "LDA against r²SCAN+rVV10": {"on_each_member's_sign": {"agree": 3, "disagree": 0}, "on_each_pair's_order": {"agree": 3, "disagree": 0}, "mean_difference": -0.463, "mean_absolute_difference_as_percent_of_the_mean_size": 11.2, "mean_absolute_difference_in_changes_between_members_as_percent_of_their_mean_size": 22.2}, "HSE06 against r²SCAN+rVV10": {"on_each_member's_sign": {"agree": 3, "disagree": 0}, "on_each_pair's_order": {"agree": 3, "disagree": 0}, "mean_difference": 1.16, "mean_absolute_difference_as_percent_of_the_mean_size": 28.1, "mean_absolute_difference_in_changes_between_members_as_percent_of_their_mean_size": 16.7}}}, {"quantity": "the barrier to uniform reversal by the tetragonal structure, in meV per formula unit", "methods_and_checks": ["DFT, from structures that the learned potential PET-MAD proposed. Each semilocal functional has its own relaxations, and any other method is a single point on those of r²SCAN+rVV10. A film is a bulk cell, strained from its own composition's stress-free polar phase. A barrier is its top over the starting state, so it leaves out the larger climb from any lower structure on the way. Barriers have no measured values. The nearest checks against measurements follow, for r²SCAN+rVV10. The steepest slope of a uniform reversal's energy against its polarisation, on the route where it's least, against the coercive fields along c of (111) HfO2 films with Ce, Y or Zr: 7.7 times as large on 5 values (mark 50%). This missed our marks. Films switch by nuclei and moving walls."], "members": [{"member": "Hf0.5Zr0.5O2", "r²SCAN+rVV10": 51.4, "r²SCAN": 52.6, "PBEsol": 47.3, "LDA": 42.1, "HSE06": 47.5}, {"member": "HfO2", "r²SCAN+rVV10": 70.8, "r²SCAN": 71.5, "PBEsol": 64.6, "LDA": 60.7, "HSE06": 63.7}, {"member": "ZrO2", "r²SCAN+rVV10": 33.8, "r²SCAN": 33.8, "PBEsol": 31.1, "LDA": 25.5, "HSE06": 31.4}], "agreement": {"margin": 2.0, "all methods": {"on_each_member's_sign": {"agree": 3, "disagree": 0}, "on_each_pair's_order": {"agree": 3, "disagree": 0}}, "r²SCAN against r²SCAN+rVV10": {"on_each_member's_sign": {"agree": 3, "disagree": 0}, "on_each_pair's_order": {"agree": 3, "disagree": 0}, "mean_difference": 0.633, "mean_absolute_difference_as_percent_of_the_mean_size": 1.2, "mean_absolute_difference_in_changes_between_members_as_percent_of_their_mean_size": 3.2}, "PBEsol against r²SCAN+rVV10": {"on_each_member's_sign": {"agree": 3, "disagree": 0}, "on_each_pair's_order": {"agree": 3, "disagree": 0}, "mean_difference": -4.33, "mean_absolute_difference_as_percent_of_the_mean_size": 8.3, "mean_absolute_difference_in_changes_between_members_as_percent_of_their_mean_size": 9.5}, "LDA against r²SCAN+rVV10": {"on_each_member's_sign": {"agree": 3, "disagree": 0}, "on_each_pair's_order": {"agree": 3, "disagree": 0}, "mean_difference": -9.23, "mean_absolute_difference_as_percent_of_the_mean_size": 17.8, "mean_absolute_difference_in_changes_between_members_as_percent_of_their_mean_size": 4.9}, "HSE06 against r²SCAN+rVV10": {"on_each_member's_sign": {"agree": 3, "disagree": 0}, "on_each_pair's_order": {"agree": 3, "disagree": 0}, "mean_difference": -4.47, "mean_absolute_difference_as_percent_of_the_mean_size": 8.6, "mean_absolute_difference_in_changes_between_members_as_percent_of_their_mean_size": 12.7}}}, {"quantity": "the barrier to uniform reversal across the cation planes, in meV per formula unit", "methods_and_checks": ["DFT, from structures that the learned potential PET-MAD proposed. Each semilocal functional has its own relaxations, and any other method is a single point on those of r²SCAN+rVV10. A film is a bulk cell, strained from its own composition's stress-free polar phase. A barrier is its top over the starting state, so it leaves out the larger climb from any lower structure on the way. Barriers have no measured values. The nearest checks against measurements follow, for r²SCAN+rVV10. The steepest slope of a uniform reversal's energy against its polarisation, on the route where it's least, against the coercive fields along c of (111) HfO2 films with Ce, Y or Zr: 7.7 times as large on 5 values (mark 50%). This missed our marks. Films switch by nuclei and moving walls."], "members": [{"member": "Hf0.5Zr0.5O2", "r²SCAN+rVV10": 128.9, "r²SCAN": 138.6, "PBEsol": 127.7, "LDA": 127.1, "HSE06": 149.4}, {"member": "HfO2", "note": "Its own record lists a doubt. In LDA the band across the cation planes settled on another way than in r²SCAN+rVV10, so its top (135.5 meV per formula unit) isn't counted as this route's barrier.", "r²SCAN+rVV10": 141.7, "r²SCAN": 151.5, "PBEsol": 139.2, "HSE06": 157.5}, {"member": "ZrO2", "r²SCAN+rVV10": 117.8, "r²SCAN": 125.1, "PBEsol": 123.4, "LDA": 127.5, "HSE06": 142.6}], "agreement": {"margin": 2.0, "all methods": {"on_each_member's_sign": {"agree": 3, "disagree": 0}, "on_each_pair's_order": {"agree": 2, "disagree": 0, "too_close_to_tell": 1}}, "r²SCAN against r²SCAN+rVV10": {"on_each_member's_sign": {"agree": 3, "disagree": 0}, "on_each_pair's_order": {"agree": 3, "disagree": 0}, "mean_difference": 8.93, "mean_absolute_difference_as_percent_of_the_mean_size": 6.9, "mean_absolute_difference_in_changes_between_members_as_percent_of_their_mean_size": 10.5}, "PBEsol against r²SCAN+rVV10": {"on_each_member's_sign": {"agree": 3, "disagree": 0}, "on_each_pair's_order": {"agree": 3, "disagree": 0}, "mean_difference": 0.633, "mean_absolute_difference_as_percent_of_the_mean_size": 2.4, "mean_absolute_difference_in_changes_between_members_as_percent_of_their_mean_size": 33.9}, "HSE06 against r²SCAN+rVV10": {"on_each_member's_sign": {"agree": 3, "disagree": 0}, "on_each_pair's_order": {"agree": 3, "disagree": 0}, "mean_difference": 20.4, "mean_absolute_difference_as_percent_of_the_mean_size": 15.7, "mean_absolute_difference_in_changes_between_members_as_percent_of_their_mean_size": 37.7}, "LDA against r²SCAN+rVV10": {"on_each_member's_sign": {"agree": 2, "disagree": 0}, "on_each_pair's_order": {"agree": 0, "disagree": 0, "too_close_to_tell": 1}, "mean_difference": 3.95, "mean_absolute_difference_as_percent_of_the_mean_size": 4.7, "mean_absolute_difference_in_changes_between_members_as_percent_of_their_mean_size": 103.6}}}, {"quantity": "the barrier on the lowest free path found, in meV per formula unit", "methods_and_checks": ["DFT, from structures that the learned potential PET-MAD proposed. Each semilocal functional has its own relaxations, and any other method is a single point on those of r²SCAN+rVV10. A film is a bulk cell, strained from its own composition's stress-free polar phase. A barrier is its top over the starting state, so it leaves out the larger climb from any lower structure on the way. On a free path the rows of atoms needn't reverse in step, so its barrier depends on the cell's size. The main method is r²SCAN+rVV10. The other methods have only the saddle that is highest in the main one. Barriers have no measured values. The nearest checks against measurements follow, for r²SCAN+rVV10. The steepest slope of a uniform reversal's energy against its polarisation, on the route where it's least, against the coercive fields along c of (111) HfO2 films with Ce, Y or Zr: 7.7 times as large on 5 values (mark 50%). This missed our marks. Films switch by nuclei and moving walls."], "members": [{"member": "Hf0.5Zr0.5O2", "note": "Its own record lists a doubt. In PET-MAD the free path passes through a structure 40 meV per formula unit below both polar states. The barrier that is given counts from the start, and the climb out of that structure is larger.", "r²SCAN+rVV10": 29.3, "r²SCAN": 29.9, "PBEsol": 28.3, "LDA": 30.4}, {"member": "HfO2", "note": "Its own record lists a doubt. In PET-MAD the free path passes through a structure 50 meV per formula unit below both polar states. The barrier that is given counts from the start, and the climb out of that structure is larger.", "r²SCAN+rVV10": 30.5, "r²SCAN": 30.0, "PBEsol": 28.3, "LDA": 31.4, "HSE06": 32.2}, {"member": "ZrO2", "note": "Its own record lists a doubt. In PET-MAD the free path passes through a structure 35 meV per formula unit below both polar states. The barrier that is given counts from the start, and the climb out of that structure is larger.", "r²SCAN+rVV10": 26.3, "r²SCAN": 27.0, "PBEsol": 25.8, "HSE06": 30.3}]}, {"quantity": "the polarisation that reverses by the tetragonal structure, in μC/cm²", "methods_and_checks": ["DFT, from structures that the learned potential PET-MAD proposed. Each semilocal functional has its own relaxations, and any other method is a single point on those of r²SCAN+rVV10. A film is a bulk cell, strained from its own composition's stress-free polar phase. The nearest checks against measurements follow, for r²SCAN+rVV10. The polarisation by the tetragonal route, against spontaneous ones inferred from Y-doped HfO2 films: 12% off on 3 values (mark 20%). This met our marks. That polarisation, against √3 times the remanent one of (111) HfO2 films with Ce, Y or Zr: 2.1 times as large on 5 values (mark 20%); the changes are 46% off; 2 of 2 go the right way. This missed our marks. A remanent value counts only the part of a film that is polar and switches."], "members": [{"member": "Hf0.5Zr0.5O2", "r²SCAN+rVV10": 55.5, "r²SCAN": 54.3, "PBEsol": 55.9, "LDA": 56.8}, {"member": "HfO2", "r²SCAN+rVV10": 56.0, "r²SCAN": 54.6, "PBEsol": 56.1, "LDA": 57.8}, {"member": "ZrO2", "r²SCAN+rVV10": 55.6, "r²SCAN": 54.3, "PBEsol": 56.0, "LDA": 56.4}], "agreement": {"margin": 0.3, "all methods": {"on_each_member's_sign": {"agree": 3, "disagree": 0}, "on_each_pair's_order": {"agree": 0, "disagree": 0, "too_close_to_tell": 3}}, "r²SCAN against r²SCAN+rVV10": {"on_each_member's_sign": {"agree": 3, "disagree": 0}, "on_each_pair's_order": {"agree": 0, "disagree": 0, "too_close_to_tell": 3}, "mean_difference": -1.3, "mean_absolute_difference_as_percent_of_the_mean_size": 2.3, "mean_absolute_difference_in_changes_between_members_as_percent_of_their_mean_size": 40.0}, "PBEsol against r²SCAN+rVV10": {"on_each_member's_sign": {"agree": 3, "disagree": 0}, "on_each_pair's_order": {"agree": 0, "disagree": 0, "too_close_to_tell": 3}, "mean_difference": 0.3, "mean_absolute_difference_as_percent_of_the_mean_size": 0.5, "mean_absolute_difference_in_changes_between_members_as_percent_of_their_mean_size": 60.0}, "LDA against r²SCAN+rVV10": {"on_each_member's_sign": {"agree": 3, "disagree": 0}, "on_each_pair's_order": {"agree": 2, "disagree": 0, "too_close_to_tell": 1}, "mean_difference": 1.3, "mean_absolute_difference_as_percent_of_the_mean_size": 2.3, "mean_absolute_difference_in_changes_between_members_as_percent_of_their_mean_size": 200.0}}}, {"quantity": "the polarisation that reverses across the cation planes, in μC/cm²", "methods_and_checks": ["DFT, from structures that the learned potential PET-MAD proposed. Each semilocal functional has its own relaxations, and any other method is a single point on those of r²SCAN+rVV10. A film is a bulk cell, strained from its own composition's stress-free polar phase. The nearest checks against measurements follow, for r²SCAN+rVV10. The polarisation by the tetragonal route, against spontaneous ones inferred from Y-doped HfO2 films: 12% off on 3 values (mark 20%). This met our marks. That polarisation, against √3 times the remanent one of (111) HfO2 films with Ce, Y or Zr: 2.1 times as large on 5 values (mark 20%); the changes are 46% off; 2 of 2 go the right way. This missed our marks. A remanent value counts only the part of a film that is polar and switches."], "members": [{"member": "Hf0.5Zr0.5O2", "r²SCAN+rVV10": 65.1, "r²SCAN": 65.8, "PBEsol": 65.1, "LDA": 66.1}, {"member": "HfO2", "r²SCAN+rVV10": 65.7, "r²SCAN": 66.5, "PBEsol": 65.7, "LDA": 66.2}, {"member": "ZrO2", "r²SCAN+rVV10": 64.0, "r²SCAN": 64.7, "PBEsol": 64.2, "LDA": 65.6}], "agreement": {"margin": 0.3, "all methods": {"on_each_member's_sign": {"agree": 3, "disagree": 0}, "on_each_pair's_order": {"agree": 2, "disagree": 0, "too_close_to_tell": 1}}, "r²SCAN against r²SCAN+rVV10": {"on_each_member's_sign": {"agree": 3, "disagree": 0}, "on_each_pair's_order": {"agree": 3, "disagree": 0}, "mean_difference": 0.733, "mean_absolute_difference_as_percent_of_the_mean_size": 1.1, "mean_absolute_difference_in_changes_between_members_as_percent_of_their_mean_size": 5.9}, "PBEsol against r²SCAN+rVV10": {"on_each_member's_sign": {"agree": 3, "disagree": 0}, "on_each_pair's_order": {"agree": 3, "disagree": 0}, "mean_difference": 0.0667, "mean_absolute_difference_as_percent_of_the_mean_size": 0.1, "mean_absolute_difference_in_changes_between_members_as_percent_of_their_mean_size": 11.8}, "LDA against r²SCAN+rVV10": {"on_each_member's_sign": {"agree": 3, "disagree": 0}, "on_each_pair's_order": {"agree": 2, "disagree": 0, "too_close_to_tell": 1}, "mean_difference": 1.03, "mean_absolute_difference_as_percent_of_the_mean_size": 1.6, "mean_absolute_difference_in_changes_between_members_as_percent_of_their_mean_size": 64.7}}}]}